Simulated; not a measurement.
{"formula": "Rb2Bi2US6", "space_group": "C2/m", "property": "altermagnetism and spin splitting", "method": {"name": "r²SCAN+rVV10", "program": "dft", "known_error": "Its classing of a given order agreed with a second analysis for all 137 antiferromagnets in our tests, so it is as sure as the calculated order and structure."}, "notes": ["These values belong to the calculated collinear order, which may well not be the real one, and another order would have others.", "In the calculated order, spins are opposed in all of the U–U pairs at 7.05 Å and in none at 7.08 Å. The real crystal's pattern can be another.", "The values leave out spin–orbit coupling.", "The remaining notes are on the crystal's structure and ground state.", "A partly filled 5f shell has several states in r²SCAN, and a calculation can end in one that is up to 0.1 eV per atom above the lowest, with another gap and another ranking of the magnetic orders.", "The moments on uranium are the spins alone, without the orbital moment, which opposes the spin and is usually as large or larger. The real moments on uranium, and their order, may be quite different, or they may vanish.", "r²SCAN puts the filled 5f levels of uranium too high and the empty ones too low, so the real gap may be much wider than r²SCAN's.", "The ground state's two gaps alone don't show whether spin–orbit coupling has inverted the bands.", "With spin–orbit coupling a gap in r²SCAN+rVV10 is usually too narrow, unless the bands are inverted, so it needn't be nearer the real one than the gap without.", "r²SCAN+rVV10 can choose the wrong magnetic order, or give one to a crystal that really has none."], "values": {"is_altermagnet": false, "largest_spin_moment_within_a_sphere_μB": 1.91}, "structure": {"cell": {"a": 7.08, "b": 12.184, "c": 8.125, "beta": 107.36}, "sites": [["Rb", "4g", 0, 0.1708, 0], ["Bi", "4h", 0, 0.3319, 0.5], ["U", "2c", 0, 0, 0.5], ["S", "4i", 0.253, 0, 0.3068], ["S", "8j", 0.2293, 0.1618, 0.6953]], "relaxed_in": "r²SCAN+rVV10", "starting_structure": "a calculated one from the Alexandria database"}, "ground_state": {"method": "r²SCAN+rVV10", "program": "dft", "energy_above_hull_meV_per_atom": 0, "magnetic_order": "antiferromagnetic"}, "notes_on_the_results": {"notes": ["It isn't an altermagnet, since a translation takes one spin's atoms to the other's, which makes the two spins' bands the same at every k-point. None of the orders that were searched is one.", "The remaining notes are on the crystal's structure and ground state.", "The spins lie 7.0 Å or more apart and hardly couple, so they would be paramagnetic at all but the lowest temperatures."]}}